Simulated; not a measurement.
{"formula": "MgS", "space_group": "F-43m", "property": "point defect", "of": {"defect": "interstitial S"}, "method": {"name": "DD-RSH-CAM supercell at one k-point, with the atoms held where r²SCAN left them after a search in PBEsol, and corrected for its size", "program": "VASP 6.6.1, with our DFT code for the band gap and the permittivities, and pydefect 0.10.1 for the correction", "known_error": "This sort of defect wasn't checked systematically, but donors' levels deeper than 0.1 eV were 0.4 eV from measured ones on average, and anion vacancies' 0.2 eV."}, "notes": ["The remaining notes are on the crystal's structure and ground state.", "The gap in r²SCAN is typically 20 to 30% too narrow, by our tests."], "caution": "Some of these results are doubtful; see the notes after them.", "structure": {"cell": {"a": 5.663}, "sites": [["Mg", "4a", 0, 0, 0], ["S", "4c", 0.25, 0.25, 0.25]], "relaxed_in": "r²SCAN", "starting_structure": "a calculated one from the Open Quantum Materials Database"}, "values": {"host_band_gap_eV": 5.6, "stable_charges": [3, 2, 0, -2], "transition_levels": [{"charges": "+3/+2", "above_valence_band_eV": 0.24, "below_conduction_band_eV": 5.36}, {"charges": "+2/0", "above_valence_band_eV": 1.56, "below_conduction_band_eV": 4.04}, {"charges": "0/-2", "above_valence_band_eV": 4.61, "below_conduction_band_eV": 0.99}]}, "ground_state": {"method": "r²SCAN", "program": "our DFT code", "energy_above_hull_meV_per_atom": 31, "magnetic_order": "none"}, "notes_on_the_results": {"notes": ["Charges from +4 to −2 were calculated, in a supercell of 54 atoms whose images lie 12.0 Å apart. There, at one mean-value k-point, away from Γ, VASP relaxed 29 defect structures with PBEsol, and then, with r²SCAN, the best at each charge that the defect held. A relaxation stops, often at its first step in the second functional, once it is predicted to gain under 4 meV more in the first or 8 meV in the second, and that gain is counted. One that runs out of steps may have up to 50 meV left. The size correction (after Kumagai and Oba) uses a static permittivity of 6.2.", "VASP then ran DD-RSH-CAM on six of the defect's structures and on the perfect cell, with the atoms held. Those are the states that were stable in r²SCAN or might become so, and the hybrid hasn't tested any other charge. The valence-band top is the perfect cell's highest level, moved by r²SCAN's step from its k-point to the true top, and the gap of 5.6 eV is DD-RSH-CAM's by our DFT code. DD-RSH-CAM's share of exact exchange falls from 100% at short range to 27% at long range, which is the inverse of the crystal's electronic permittivity, and is half way between at 0.4 Å.", "As the Fermi level rises through the gap, the defect's charge goes from +3 to +2, then 0, then −2. (+3/+2) lies 0.24 eV above the valence-band top and 5.36 eV below the conduction-band bottom. (+2/0) lies 1.56 eV above the valence-band top and 4.04 eV below the conduction-band bottom. It takes more than one electron at once (negative U), and there the charge +1 lies 0.15 eV higher. (0/−2) lies 4.61 eV above the valence-band top and 0.99 eV below the conduction-band bottom. It takes more than one electron at once (negative U), and there the charge −1 lies 0.55 eV higher.", "Counting from the valence-band top, the study from r²SCAN's energies, in HSE06's gap of 4.5 eV, has (+2/+1) at 0.85 eV; (+1/0) at 0.87 eV; (0/−2) at 3.87 eV. That puts (+2/+1) 3.67 eV, (+1/0) 3.65 eV and (0/−2) 0.66 eV below HSE06's conduction-band bottom.", "At a charge of −2, it has 4 Mg at 2.32 Å. At a charge of 0, it has 1 S at 2.12 Å and 3 Mg at 2.35 to 2.55 Å, and one S atom has moved 1.1 Å away from it. At a charge of +2, it has 2 S at 2.13 Å, and one Mg atom has moved 2.2 Å away from it. At a charge of +3, with one unpaired electron and 74% of the atoms' spin on two S, it has 2 S at 2.07 Å, and one Mg atom has moved 2.6 Å away from it.", "At a charge of +1, DD-RSH-CAM leaves a force of 0.9 eV/Å, net of any in the perfect cell, on an atom of a localised state that misses being stable by 0.15 eV, so that state might gain up to some tenths of an eV by relaxing.", "That near the valence-band top, and at so high a charge, (+3/+2) may not lie in the gap at all, given the error of the correction for the cell's size.", "Each charge's spin was chosen at a k-point that splits degenerate levels, and in PBEsol unless another came close there, so a higher one may be the true one. At a charge of +2 and +3 it has pushed one Mg so far that it may have taken that atom's site, and left that atom as the interstitial. The two may then cost less apart. Only the nearest neighbours are listed, so longer bonds may be left out.", "In the study in r²SCAN, the last hole at a charge of +3 is bound hardly more deeply, if at all, than one that traps itself in the perfect crystal, which gains 0.23 eV with its self-interaction avoided. So it may belong or pass to the host, and that charge may not be stable.", "The remaining notes are on the crystal's structure and ground state.", "The crystal lies 31 meV per atom above another structure of this formula, a measured one (COD 9008672) in space group Fm-3m."]}, "run_times": {"this_property": ["Our DFT code, r²SCAN DFPT permittivity and Born charges with their ground state (2 atoms, 6×6×6 k-mesh, further k-points of its own for the field's response): 6 s on 4 vCPUs (Intel Xeon Platinum 8488C).", "Our DFT code, RPA@r²SCAN dielectric matrix at one q-point with its ground state (2 atoms, 2×2×2 k-mesh, 407 empty bands, 150 eV screening cutoff): 2 s on 4 vCPUs (AMD EPYC).", "Our DFT code, DD-RSH-CAM single point (2 atoms, 5×5×5 k-mesh): 3 s on 16 vCPUs (AMD EPYC).", "Our DFT code, DD-RSH-CAM's screened stand-in single point with band energies (2 atoms, 5×5×5 k-mesh, bands at 2 k-points): 5 s on 16 vCPUs (AMD EPYC).", "Our DFT code, r²SCAN single point (2 atoms, 6×6×6 k-mesh): 3 s on 4 vCPUs (Intel Xeon Platinum 8488C).", "Our DFT code, HSE06 single point with band energies (2 atoms, 5×5×5 k-mesh, bands at 2 k-points): 6 s on 16 vCPUs (AMD EPYC).", "Our DFT code, r²SCAN single point with band energies (2 atoms, 7×7×7 k-mesh, bands at 4 k-points): 3 s on 4 vCPUs (AMD EPYC 9R45).", "Our DFT code, r²SCAN DFPT Γ-point phonons, permittivity and Born charges with their ground state (2 atoms, 6×6×6 k-mesh, further k-points of its own for the field's response): 6 s on 4 vCPUs (Intel Xeon 6975P-C).", "pydefect, finite-size charge corrections, 34 runs: 2 to 3 s each on 4 vCPUs (AMD EPYC), summing to 70 s.", "Its runs, timed or not, include those on the perfect crystal, and the semilocal search for the defect's structures."]}}